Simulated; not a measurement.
{"formula": "Ag2ZnGa", "space_group": "Imm2", "property": "optical response and colour of a metal", "method": {"name": "r²SCAN", "program": "dft", "known_error": "In our tests on 21 metals, its reflectance near 633 nm missed the measured one by 4 percentage points in the median, but by 19 to 28 in copper, TiN and AuAl₂, and in an earlier test by 38 in VN."}, "notes": ["The spectrum is that of independent particles, without local fields or spin–orbit coupling. The free electrons' damping isn't calculated, but taken as 0.1 eV. The transitions between bands are smeared by 0.1 eV, and their lifetimes, which would smooth peaks and dips, are left out.", "A reflectance is a flat surface's at normal incidence, and the colour is that of its mirror reflection in daylight. They and ε are means over polarisations. The film is free-standing and has that mean ε, and the sunlight is AM1.5G. The sphere is far smaller than the wavelength, and a value for a range is a mean over photon energy.", "r²SCAN puts the filled d bands of Ag too high, so any transitions from them begin too low, in a true metal by some tenths of an eV.", "The lowest plasmon is taken as the first energy at which ε₁ rises through zero with an ε₂ under 2, or under 5 if that zero is sharp. The strongest peak of energy loss can lie far higher. Over 8 eV ε₁ often grazes zero, so the plasmon can be many eV wide, and another zero could have counted. Its energy hasn't been tested against measurement."], "caution": "The crystal's structure or ground state is in some doubt; see the notes after the results.", "values": {"unscreened_plasma_energy_of_free_electrons_eV": 8.1, "least_unscreened_plasma_energy_over_polarisations_eV": 8.03, "polarisation_of_plasmon_and_onset": "none, as they are those of the mean ε", "lowest_plasmon_eV": 11.61, "interband_onset_eV": null, "reflectance_percent": {"450 nm": 74, "550 nm": 76, "633 nm": 72, "650 nm": 72}, "permittivity_at_633_nm": {"ε1": -18, "ε2": 26}, "interband_ε2": {"0.5 eV": 54, "0.75 eV": 42, "1 eV": 26, "1.25 eV": 24, "1.5 eV": 24, "2 eV": 25, "3 eV": 8.8, "5 eV": 3.5}, "plasmonic_quality_−ε1/ε2_at_633_nm": 0.69, "colour_CIELAB": {"L*": 89, "a*": -2, "b*": 1, "C*": 2}, "sunlight_absorbed_by_an_opaque_piece_percent": 22, "daylight_through_a_10_nm_film_percent": 17, "width_of_hyperbolic_range_eV": 0.0, "absorption_of_a_small_sphere_in_water_um2_per_um3": {"400 to 700 nm": 11, "700 to 1350 nm": 3.2}, "mean_interband_ε2_from_800_to_2500_nm": 32}, "structure": {"cell": {"a": 2.933, "b": 8.765, "c": 5.055}, "sites": [["Ag", "4d", 0, 0.2528, 0], ["Zn", "2a", 0, 0, 0.3295], ["Ga", "2b", 0, 0.5, 0.3344]], "relaxed_in": "r²SCAN", "starting_structure": "a calculated one from the Alexandria database"}, "ground_state": {"method": "r²SCAN", "program": "dft", "energy_above_hull_meV_per_atom": 30, "magnetic_order": "none"}, "notes_on_the_results": {"notes": ["The free electrons' plasma energy is 8.10 eV (8.0 along a, 8.1 along b and 8.2 along c). With the transitions between bands, the lowest plasmon lies at 11.61 eV, where the mean ε₁ rises through zero and ε₂, with the free electrons' part, is 1.4.", "Up to 8 eV, the mean ε₂ of the transitions between bands has a local peak of 56 at 0.6 eV. It is already over 1 at 0.3 eV, the lowest energy that is looked at, so no onset is given. A clear window, in which it stays under 1 just above the plasmon, is looked for only where the plasmon lies under 5 eV.", "At 633 nm, depending on the polarisation, it reflects 75% along a, 67% along b and 74% along c, a contrast of 7 points by the unrounded values.", "The absorption of a small sphere of it in water has no strong, clear peak between 0.5 and 5 eV, but rises to 151 μm² per μm³ by 5 eV. The sphere's plasmon needs ε₁ near −3.5 and a small ε₂.", "The remaining notes are on the crystal's structure and ground state.", "The crystal's relaxation began in space group C2 with 4 atoms in the primitive cell, and ended within 0.03 Å of the higher symmetry of space group Imm2.", "Learned potentials relaxed some other structures of this formula and put them higher, and DFT didn't calculate them, so one may still be lower."]}, "run_times": {"this_property": ["r²SCAN single point with independent-particle optics (4 atoms, 960 k-points, 480-point k-mesh for the optics, 54 bands, k·p interpolation between the k-points): 49 s on 4 vCPUs (AMD EPYC)."]}}